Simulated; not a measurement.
{"formula": "BaSi2TeO8", "space_group": "C2/m", "property": "Bader charges", "method": {"name": "r²SCAN, with Bader's analysis of the density", "program": "our DFT code", "known_error": "In our tests on over 100 crystals, our DFT code's and VASP's mean charges of an element differed by 0.01 e in the median, and by about 0.3 e at most, in perchlorates, where our DFT code's match a calculation with all the electrons."}, "notes": ["Sites are numbered by element in the order of the structure's list, and are given only where an element's atoms differ by 0.05 e or more.", "A Bader charge is not an oxidation state: in a salt it's usually smaller, and in an alloy it also counts how the atoms share the space.", "Our own script averages the atoms' charges, and gives any maximum of the density on a bond between two like atoms of a non-metal or metalloid to those atoms.", "The values leave out spin–orbit coupling.", "The remaining notes are on the crystal's structure and ground state.", "The gap in r²SCAN is typically 20 to 30% too narrow, by our tests."], "values": {"mean_charges_e": {"Ba": 1.71, "Si": 3.31, "Te": 3.64, "O": -1.5}, "charges_of_unlike_sites_e": {"O1": -1.45, "O2": -1.61, "O3": -1.46}, "mean_basin_volumes_Å3": {"Ba": 25.7, "Si": 2.9, "Te": 7.9, "O": 16.0}}, "structure": {"cell": {"a": 8.085, "b": 5.261, "c": 7.992, "beta": 93.94}, "sites": [["Ba", "2a", 0, 0, 0], ["Si", "4i", 0.3669, 0, 0.7025], ["Te", "2c", 0, 0, 0.5], ["O", "4i", 0.2318, 0, 0.5405], ["O", "4i", 0.3119, 0, 0.8867], ["O", "8j", 0.0153, 0.2472, 0.3259]], "relaxed_in": "r²SCAN", "starting_structure": "a calculated one from the Alexandria database"}, "ground_state": {"method": "r²SCAN", "program": "our DFT code", "energy_above_hull_meV_per_atom": 68, "magnetic_order": "none"}, "run_times": {"this_property": ["Our DFT code, r²SCAN single point with Bader charges (12 atoms, 256 k-points): 23 s on 4 vCPUs (AMD EPYC)."]}}